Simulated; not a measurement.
{"formula": "C9H17NO3", "space_group": "P-1", "property": "effective masses", "method": {"name": "r²SCAN+rVV10 without spin–orbit coupling or phonons, as the bare bands' conductivity masses, averaged over each edge's carriers at 300 K", "program": "The DFT code and BoltzTraP2 26.3.1"}, "notes": ["A carrier's mass is the harmonic mean over directions.", "The distance to the next band is the least at one k-point, among the states within 0.1 eV of the edge.", "A density-of-states mass gives the effective density of states at 300 K, and can lie under the conductivity mass where a band isn't parabolic.", "Coordinates of k are in the reciprocal axes of the conventional cell.", "The remaining notes are on the crystal's structure and ground state.", "In a crystal of molecules, the gap in r²SCAN+rVV10 was typically 35 to 45% narrower than by G₀W₀ in our tests."], "caution": "Some of these results are doubtful; see the notes after them.", "values": {"electron_mass_mₑ": 4.8, "electron_masses_by_direction_mₑ": {"at 9° from [11−1]": 3.1, "at 19° from [1−11]": 3.8, "at 10° from [011]": 22}, "electron_density_of_states_mass_mₑ": 6.4, "effective_density_of_conduction_states_at_300_K_per_cm3": 4.1e+20, "conduction_bottom_at": "zone-boundary point k = (0.5, 0.5, 0)", "distance_to_the_next_conduction_band_eV": 0.13, "hole_mass_mₑ": 15, "hole_masses_by_direction_mₑ": {"at 9° from [101]": 8.0, "at 18° from [10−1]": 19, "at 9° from the normal to the ac plane": 36}, "hole_density_of_states_mass_mₑ": 11, "effective_density_of_valence_states_at_300_K_per_cm3": 9e+20, "valence_top_at": "zone-boundary point k = (0, 0.5, 0.5)", "distance_to_the_next_valence_band_eV": 0.0}, "structure": {"cell": {"a": 6.19, "b": 8.719, "c": 9.526, "alpha": 66.33, "beta": 88.86, "gamma": 77.05}, "sites": [["C", "2i", 0.0151, 0.2429, 0.1734], ["C", "2i", 0.049, 0.0479, 0.2535], ["C", "2i", 0.2181, 0.6677, 0.9069], ["C", "2i", 0.2616, 0.6967, 0.0498], ["C", "2i", 0.2835, 0.9552, 0.328], ["C", "2i", 0.3002, 0.3069, 0.6212], ["C", "2i", 0.3043, 0.7698, 0.4403], ["C", "2i", 0.3769, 0.1613, 0.7759], ["C", "2i", 0.4554, 0.3083, 0.4941], ["H", "2i", -0.0238, 0.7055, 0.1473], ["H", "2i", 0.0069, -0.0047, 0.1736], ["H", "2i", 0.0664, 0.9797, 0.6555], ["H", "2i", 0.0834, 0.4165, 0.2382], ["H", "2i", 0.1366, 0.2744, 0.0864], ["H", "2i", 0.133, 0.3025, 0.5901], ["H", "2i", 0.1929, 0.7656, 0.5314], ["H", "2i", 0.2384, 0.8344, 0.0221], ["H", "2i", 0.2413, 0.529, 0.9395], ["H", "2i", 0.2518, 0.6996, 0.379], ["H", "2i", 0.2775, 0.4249, 0.6409], ["H", "2i", 0.3415, 0.7108, 0.8246], ["H", "2i", 0.3314, 0.0264, 0.39], ["H", "2i", 0.4077, 0.2344, 0.4355], ["H", "2i", 0.3871, 0.0442, 0.097], ["H", "2i", 0.4339, 0.6344, 0.0966], ["H", "2i", 0.4318, 0.4397, 0.4068], ["O", "2i", 0.0551, 0.3008, 0.2881], ["O", "2i", 0.1241, 0.6244, 0.1689], ["O", "2i", 0.2674, 0.1549, 0.89], ["N", "2i", 0.4384, 0.9586, 0.2081]], "relaxed_in": "r²SCAN+rVV10", "starting_structure": "a measured one from the Crystallography Open Database"}, "ground_state": {"method": "r²SCAN+rVV10", "program": "dft", "energy_above_hull_meV_per_atom": 104, "magnetic_order": "none"}, "notes_on_the_results": {"notes": ["HSE06 puts the valence top at zone-boundary point k = (0, 0, 0.5), so the holes' masses may differ from these."], "on_the_method": {"known_error": "We have no test on crystals of molecules or on bands as narrow as its electrons' and holes', whose masses depend strongly on the functional, and whose real carriers often hop as small polarons."}}, "run_times": {"this_property": ["r²SCAN+rVV10 single point with band energies, 5 runs (60 atoms, 24 k-points): from 8 s (bands at 1 k-point) to 51 s (bands at 320 k-points) on 16 vCPUs (AMD EPYC), summing to 2.2 min.", "BoltzTraP2, band interpolation and Boltzmann transport (60 atoms, 6 bands, 331 irreducible k-points): 4 s on 4 vCPUs (AMD EPYC).", "Together these used 35 vCPU-minutes."]}}